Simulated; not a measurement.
{"formula": "Zr3GaC2", "space_group": "P6_3/mmc", "property": "dilute substitutional solute", "of": {"solute": "Ta"}, "method": {"name": "r²SCAN supercell, relaxed in a fixed cell and corrected for its strain", "program": "dft", "known_error": "In pure non-magnetic metals, plain r²SCAN missed 22 measured heats of solution by 0.13 eV on average and up to 0.5, 32 changes of volume by 0.6 Å³ and up to 3.8, with transition metals' the worst, and 18 bindings with a vacancy by 0.07 eV and up to 0.2, and all three heats at saturation were 0.3 to 0.7 eV too high; no compound was checked."}, "notes": ["One atom of Ta took the place of one of Zr or Ga or C in a supercell of 108 atoms that repeats every 10.0 Å, and the atoms were relaxed in the fixed cell. Each of four unlike sites was calculated.", "An element's sites are numbered in the order in which the structure lists them."], "caution": "Some of these results are doubtful; see the notes after them.", "values": {"replaces": "Zr", "site": ["Zr", "4f", "1/3", "2/3", 0.1333], "heat_of_solution_from_its_element_eV": -0.63, "chemical_potential_of_the_replaced_atom_for_that_heat_from_its_element_eV": -0.92, "heat_of_solution_at_saturation_eV": -0.13, "change_of_volume_Å3_per_solute_atom": -5.7}, "structure": {"cell": {"a": 3.345, "c": 19.485}, "sites": [["Zr", "2a", 0, 0, 0], ["Zr", "4f", "1/3", "2/3", 0.1333], ["Ga", "2b", 0, 0, 0.25], ["C", "4f", "1/3", "2/3", 0.5726]], "relaxed_in": "r²SCAN", "starting_structure": "a calculated one, made by putting other elements into a structure from the Materials Project or the Crystallography Open Database and relaxing it with the learned potential PET-OMat"}, "ground_state": {"method": "r²SCAN", "program": "dft", "energy_above_hull_meV_per_atom": 0, "magnetic_order": "none"}, "notes_on_the_results": {"notes": ["Its heat of solution on Zr2 is −0.63 eV, counted from bcc Ta (space group Im-3m), so dissolving it gives off heat. That is for the growth of the host that favours the solute most, with a chemical potential, counted from the element at 0 K, of −0.92 eV for Zr, in equilibrium with solid ZrGa from the Materials Project and solid Zr₂Ga₃ from the Materials Project. The heat would be −0.49 eV on Zr1, 1.78 eV on Ga and 2.83 eV on C, in the growth that favours each. So those differences needn't be site preferences. The Ta prefers the site of Zr2 to that of Ga by 2.72 eV where the host is grown poorest in Zr, and the site of Zr2 to that of Ga by 2.10 eV where it is poorest in Ga or C. At saturation the heat on Zr2 is −0.13 eV, with chemical potentials, counted from the elements at 0 K, of −0.48 eV for Ta and −0.89 eV for Zr, in equilibrium with solid ZrGa from the Materials Project, solid Zr₄GaC₃ from OQMD and solid Zr₅TaC₆ from Alexandria. That heat depends on how stable solid Zr₄GaC₃ and solid Zr₅TaC₆ really are, for which only a predicted structure was used. With little or no cost even then, it may dissolve far beyond the dilute limit, or form a compound that isn't listed.", "With the Ta on Zr2, relaxing moves the nearest atoms: 3 C by 0.05 Å inwards. The Ta ends 0.12 Å off the site, and as nearest neighbours has 3 C at 2.15 Å. By the cell's stress and the host's bulk modulus, each atom of Ta would shrink the crystal by 5.7 Å³, or 36% of a mean atom's volume. The Ta has next to no moment.", "On Zr1 the Ta would change the volume by −5.8 Å³, and has 6 C at 2.33 Å. On Ga it would change the volume by −1.7 Å³, and has 6 Zr at 3.00 Å and 6 Ga at 3.15 Å. On C it would change the volume by +7.7 Å³, ends 3.40 Å off the site, and has 3 Ga at 2.66 Å and 6 Zr at 2.97 to 3.07 Å.", "No site between the atoms was calculated. Each cell was relaxed again after the Ta had been pushed 0.3 Å off its place, so that no symmetry could hold it. That lowered the cell's energy by 0.57 eV for the lone Ta on C, and the results above are for that form. A lower form may still have been missed. Zero-point motion and the entropy of vibrations are left out."]}, "run_times": {"this_property": ["Choice of a supercell: 2 s on 16 vCPUs (AMD EPYC).", "r²SCAN single point, 3 runs (12 atoms, 972 k-points): 22 to 37 s each on 4 vCPUs (Intel Xeon), summing to 82 s.", "r²SCAN single point, 10 runs (108 atoms): from 71 s to 7.0 min (both of those: 108 k-points) on 16 vCPUs, summing to 30 min.", "r²SCAN relaxation in a fixed cell, 13 runs (108 atoms, 18 k-points): from 30 s (4 steps) to 9.0 min (6 steps) on 16 vCPUs, summing to 36 min.", "Together these used 18 vCPU-hours.", "Its runs, timed or not, include those on the perfect crystal, but not any shared ones behind its elements' energies and its competing phases."]}}